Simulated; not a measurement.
{"fragment": "HCN", "formula": "CHN", "covered_by": "AlCl*, 3 in the cell, or 3.3 a nm²", "face": "CoAl(110)", "about": "Part of a network of reactions for the thermal atomic layer deposition of CoAl on itself. The slab was cut from the crystal at rev-vdW-DF2's lattice (a = 2.839 Å), and is 6.2 Å thick, with its lowest 50% of atoms held and Al and Co outermost. It's the face that NiAl and RhAl have lowest in rev-vdW-DF2, and its surface energy is 5% above that of CoAl's own lowest, (210), at the middle of the film's range of chemical potentials. In rev-vdW-DF2's tests of this slab with Cl, CO and an adatom, a finer k-mesh than the energies' moved an energy of adsorption by up to 0.02 eV (0.8%), a wider cell (where the site was the same) by 0.006 eV (0.3%), and more held layers by 0.04 eV (1.9%), where the percentages are of those energies' mean size. The clean slab has no moment in rev-vdW-DF2, but r²SCAN+rVV10 has a magnetic state that is 41 meV an atom lower, which isn't used.", "method": "Plane-wave PAW DFT in our DFT code. rev-vdW-DF2 made the structures and vibrations, from starts that learned potentials proposed, and r²SCAN+rVV10, optB88-vdW and RPBE are single points on those structures. optB88-vdW is close kin to rev-vdW-DF2, so their agreement shows little. RPBE has no dispersion, so it binds large fragments too weakly, to the slab and to each other. A star marks what is adsorbed. Energies are electronic, with no zero-point energy unless they say so. PET-MAD ran with D3 dispersion. The slab is Al32Co32, with its lowest 32 atoms held, in a cell of 0.91 nm² by 22.5 Å, with a dipole correction. Its k-mesh is 2×2 shifted for structures and 3×3 shifted for energies, which are extrapolated from a Gaussian smearing of 0.2 eV. Each energy had a search for lower electronic states. rev-vdW-DF2's also tested for a magnet, and the other methods have spin only where it found one. In a bond or a structure the slab's atoms are marked (s) and the layer's (l), and z is from the slab's highest atom under the layer alone. Atoms count as bonded within 1.22 times the sum of their covalent radii plus 0.1 Å, and hollows of different stacking aren't told apart. Wavenumbers are with the slab held still, so by the reduced mass the stretch of a bond to one of its atoms is too low, by up to about half where that atom is much the lighter. The layer is held still too, so the stretch of a heavy atom's bond to one of its light atoms can be several times too low. The layer's copies are spectators, and whatever the equation names is added to them. Every structure has that same count, which stay whole on the slab but are arranged anew, and its energy is taken against the layer alone, as its own search arranged it, which needn't be the lowest way. What is added can squeeze the spectators into the rest of a small cell, which can cost more than on a wide face at this coverage. Only a metal atom that is added, bare or in a complex, may bond to spectators, and not if one of its ligands is their like. Any other bond to one counts as another species, and so as another step. Whether such a layer would form, or last at a process's temperature, isn't tested here.", "the_layer_alone_in_rev-vdW-DF2": {"copies_by_their_bonds": {"Al to 2 Al and 2 Co": 3}}, "known_errors": ["Against 9 binding energies of H, O and small molecules on Ru, Rh and Ir, derived from measurements, the mean absolute error was 0.33 eV (29% of the mean size) in rev-vdW-DF2, 0.49 (43%) in r²SCAN+rVV10, 0.33 (29%) in optB88-vdW and 0.29 (25%) in RPBE. In rev-vdW-DF2, all of them were too strong. RPBE's error is mostly that of NH₃ and two alkanes, which it binds too weakly or not at all. In rev-vdW-DF2, 7 differences between them of over 0.2 eV (0.61 on average) were 25% off, and 100% had the right sign. So rev-vdW-DF2 missed our pass mark (0.2 eV and 25%, with differences under 50% off and 85% right in sign). Trends between faces are barely tested. No measured case had a halogen, a precursor or a large ligand, or was on Mo or a compound.", "That check is of clean faces. Among spectators only two values were checked, water's binding among O on Ru and CO's barrier to burning among O on Rh (with 0.44 of a layer, against the measured 0.5), and the mean absolute error was 0.18 eV (20% of the mean size) in rev-vdW-DF2, 0.33 (37%) in r²SCAN+rVV10, 0.18 (21%) in optB88-vdW and 0.27 (30%) in RPBE. These are too few for a pass.", "A lower arrangement may exist. A fragment that is no step's reactant has seldom had such a start.", "Of 161 random states and tops on covered faces, a search twice as long from another seed found one lower by over 0.1 eV for 29 (18%), by 1.12 eV at most, and only a higher one for 25. It found one for 1 of the 2 that had none.", "In 14 random cases with no spin in the narrower cells, VASP's r²SCAN+rVV10 gave the saddles' heights over their two ends within 0.008 eV of this program's on average (1.0% of their mean size), and 0.04 eV at worst."], "search": "The learned potential PET-MAD relaxed 72 starts, and then 32 changes to the lowest. Some were set aside, as it bonded to a spectator (7 starts). Another learned potential relaxed the lowest again. DFT relaxed 4 of the proposed structures.", "reaction": "HCN(g) → HCN*", "its_energy_eV": {"covered": {"rev-vdW-DF2": -2.54, "r²SCAN+rVV10": -2.99, "optB88-vdW": -2.43, "RPBE": -1.69, "range": "1.30 eV, 54% of their mean size (0.56 eV without RPBE)", "signs": "agree"}, "clean": {"rev-vdW-DF2": -2.29, "r²SCAN+rVV10": -2.67, "optB88-vdW": -2.17, "RPBE": -1.47}}, "rise_from_the_clean_face_eV": {"rev-vdW-DF2": -0.25, "r²SCAN+rVV10": -0.33, "optB88-vdW": -0.26, "RPBE": -0.22, "range": "0.11 eV, 42% of their mean size (0.08 eV without RPBE)", "signs": "agree"}, "in_rev-vdW-DF2": {"bonded": "C to 1 Al and 2 Co; N to 1 Al and 2 Co", "bonded_on_the_clean_face": "C to 1 Al and 2 Co; N to 1 Al and 2 Co", "bonds_to_the_slab_Å": {"C1–Co(s)": [2.02, 2.02], "C1–Al(s)": [2.17], "N3–Al(s)": [1.85], "N3–Co(s)": [1.99, 1.99]}, "own_bonds_Å": {"C1–H2": 1.1, "C1–N3": 1.31}, "bader_charge_e": -1.36, "bader_charges_e": {"C1": -0.04, "H2": 0.11, "N3": -1.43}, "work_function_eV": {"the_layer_alone": 5.8, "with_it": 5.63}, "wavenumbers_cm-1": "262 315 363 415 484 737 1053 1394 2976", "to_the_nearest_spectators_Å": ["N3–Al(l) 4.34", "N3–Al(l) 4.34", "C1–Al(l) 5.71"], "structure_Å": "C1 0.00 0.00 1.33; H2 -0.37 0.26 2.33; N3 1.06 -0.75 1.13; Al(s) -1.35 0.95 -0.08; Co(s) -0.34 -1.32 -0.17; Co(s) 1.13 0.76 -0.17; Al(s) 2.27 -1.61 0.02; Al(l) 5.34 -0.29 1.69; Al(l) 2.05 -4.94 1.69; Al(l) 3.70 4.33 1.71"}, "run_times": ["a search for a fragment's layers with the learned potential PET-MAD (84 atoms): 1,362 s on 16 vCPUs (AMD EPYC).", "anneals by molecular dynamics, and relaxations with a learned potential, and not DFT (70 atoms): 102 s on one shared H100.", "relaxations with a learned potential, and not DFT, 2 runs (70 to 73 atoms): 1 s each on one shared H100.", "rev-vdW-DF2 relaxation of a slab in our DFT code, 9 runs (70 to 73 atoms): 38 to 109 s each on 16 vCPUs (AMD EPYC, Intel Xeon).", "rev-vdW-DF2 single point on a slab in our DFT code, with a search for lower electronic states, 3 runs (70 to 73 atoms): 32 to 322 s each on 16 vCPUs (AMD EPYC, Intel Xeon).", "a search for a fragment's poses with the learned potential PET-MAD (67 atoms): 113 s on 16 vCPUs (AMD EPYC).", "a search for a fragment's poses among spectators with the learned potential PET-MAD (73 atoms): 199 s on 16 vCPUs (Intel Xeon).", "r²SCAN+rVV10 single point on a slab in our DFT code, with a search for lower electronic states, 2 runs (70 to 73 atoms): 104 to 207 s each on 16 vCPUs (AMD EPYC, Intel Xeon).", "optB88-vdW single point on a slab in our DFT code, with a search for lower electronic states, 2 runs (70 to 73 atoms): 36 to 83 s each on 16 vCPUs (AMD EPYC, Intel Xeon).", "RPBE single point on a slab in our DFT code, with a search for lower electronic states, 2 runs (70 to 73 atoms): 24 to 56 s each on 16 vCPUs (AMD EPYC).", "rev-vdW-DF2 force constants of an adsorbate by finite differences in our DFT code (73 atoms): 180 s on 16 vCPUs (AMD EPYC)."]}